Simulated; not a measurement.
{"about": "The threshold displacement energy is the least kinetic energy that one atom of a crystal has to be given for a defect to be left behind. It decides which ions and electrons damage the crystal in plasma etching, ion implantation and electron microscopy, and it depends strongly on the direction of the kick.", "case": "Si, bonded to 4 Si, in Si (diamond structure), kicked in one direction (random direction 4, along [−1 −0.52 −0.09], 43° from pointing at a bonded neighbour)", "series": ["Displacing Si, bonded to 4 Si, in Si (diamond structure), as the kick's direction (indexed in cubic axes) changes", "Displacing an atom A, bonded to 4 A, in crystals A of the diamond structure, with the kick's direction fixed (random direction 4, along [−1 −0.52 −0.09], 43° from pointing at a bonded neighbour), as the crystal changes"], "method": "Born–Oppenheimer molecular dynamics in r²SCAN, in VASP (plane waves to 300 eV, the PAW files Si, one mean-value k-point, no spin, and Gaussian smearing of 0.1 eV), in a cell of 144 atoms at the lattice constants of r²SCAN. One atom of the relaxed crystal is given the kick, and our own velocity Verlet integrator moves the atoms on VASP's forces. Friction on the half of the atoms that lie farthest from the kick stands in for the rest of the crystal. A trajectory ends once every atom is back on a site of its own element, though not necessarily its first one, or once the damage has stopped changing. In this crystal the damage was watched for twice as long as in others, and wasn't relaxed, so it's read from the last, warm frame. Its thresholds may therefore be too low. In a test with a classical potential, 2 of the 18 vacancies that this rule found healed when they were relaxed, and one became a bond defect. In this crystal's own trajectories, some damage healed only after 0.6 to 1.2 ps, but all 16 of the thresholds' pairs that were followed to about 3 ps lasted. The kick is raised in strides of 20%, or more while no atom gets far, and the first stride that leaves damage is halved. Where an atom first went over 1.8 bonds and came back, at under two thirds of the threshold, the kicks 9.5% on either side are tried too.", "limits": "The nuclei are classical and start at rest, with no thermal or zero-point motion, which would blur the threshold. The electrons stay in their lowest state without spin, so excited states and doping play no part. The cell as a whole is neutral, though a vacancy and an interstitial in it can take opposite charges. Damage counts as lasting if it's still there at the end, however small the barrier to its healing, so much of it may not survive at room temperature. A stronger kick doesn't always leave more damage, and a narrow window of damage can be missed between the kicks that were tried, or below them.", "tests_of_the_method": "The cell's size, the friction and the rules for ending a trajectory were tested without DFT, on 180 thresholds in eight classical models of Si, diamond, SiC, GaN, CdTe, quartz and MgO, against longer runs in cells of about 4,000 atoms with no friction, and with the damage relaxed in both. Of the thresholds for any damage, 60% were the same and 86% within 20%, but 8% differed by over a factor of 1.5, and those for a vacancy and an interstitial did about as well. In the same models a search in steps of 9.5% found a lower window of damage in a tenth of the cases, a median 30% lower. The PAW files' errors at short range are from two free atoms' energy in r²SCAN, in VASP at 400 eV, less that with all electrons, in PySCF. Of 24 relaxed vacancy–interstitial pairs that were drawn at random (in Al2O3, AlN, GaAs, Ge, MgO, Si3N4, SiC, SiGe, SiO2), and run for 0.5 ps at about 250 K, 24 lasted. ", "lab_check": "In tetrahedral semiconductors this method passed its check against measurements. It sets r²SCAN's least threshold for a vacancy and an interstitial, over 10 to 16 directions, against one study's least threshold for each atom, as measured by irradiation with electrons: Si in Si, 10.4 against 12.9 eV (−19%, Loferski and Rappaport, Phys. Rev. 111, 432 (1958)); Ge in Ge, 9.52 against 14.5 eV (−34%, Loferski and Rappaport, Phys. Rev. 111, 432 (1958)); C in diamond, 31.1 against 35 eV (−11%, Phys. Rev. B 14, 3690 (1976)); C in SiC (3C), 18 against 21 eV (−14%, Limoge, C. R. Physique 9, 370 (2008)); As in GaAs, 10.4 against 10 eV (+4%, Barry et al., IEEE Trans. Nucl. Sci. 37, 1726 (1990)); P in InP, 10.4 against 8 eV (+30%, Massarani and Bourgoin, Phys. Rev. B 34, 2470 (1986)); Ga in GaN, 23.7 against 19 eV (+25%, IEEE Trans. Nucl. Sci. (2002)). The median error is 19%, against a pass mark of 25%. Of the 13 pairs whose measured values differ by a factor of 1.5 or more, 11 are in the right order, against a mark of 80%, and the error in their log ratios is 32% of those ratios' size, against a mark of 50%. Our rule for an empty site was changed after InP's first results had been seen. That is 7 of the 14 atoms that were planned, and the rest were left out for their cost and their little use in chips. Indium in InP wasn't among them, as its two measurements disagree (3 to 4 eV, and 6.7), but our 10.4 eV is at least 55% over both, and with 6.7 the pairs' order would just miss its mark. Our damage may be among any element and has to last only a picosecond or less, whereas a measurement is put down to one element, and sees only defects that last far longer.", "crystal_in_r²SCAN": {"name": "Si (diamond structure)", "axes_in_which_directions_are_indexed_Å": {"a": [5.44, 0.0, 0.0], "b": [0.0, 5.44, 0.0], "c": [0.0, 0.0, 5.44]}, "volume_per_atom_Å³": 20.12, "masses_Da": {"Si": 28.08}, "shortest_distance_between_the_supercell's_images_Å": 15.9, "the_struck_atom's_bonds_Å": {"Si": [2.36, 2.36, 2.36, 2.36]}, "the_struck_atom's_Bader_charge": 0.0, "mean_Bader_charges": {"Si": 0.0}}, "direction": {"name": "random direction 4, along [−1 −0.52 −0.09], 43° from pointing at a bonded neighbour", "unit_vector": [-0.884, -0.462, -0.078], "atoms_near_its_line": [{"element": "Si", "ahead_Å": 0.68, "aside_Å": 2.26}, {"element": "Si", "ahead_Å": 1.72, "aside_Å": 1.6}, {"element": "Si", "ahead_Å": 3.66, "aside_Å": 1.19}, {"element": "Si", "ahead_Å": 4.34, "aside_Å": 1.23}]}, "threshold_displacement_energy_in_r²SCAN": {"for_any_lasting_damage": {"eV": 34.2, "between_eV": [32.6, 35.7]}, "for_a_vacancy_and_an_interstitial": {"eV": 34.2, "between_eV": [32.6, 35.7]}, "about": "Each is the middle of the two kicks that it lies between. The second needs an empty site: one that is left over when as many sites as possible are each given an atom of their own, within 0.8 of their shortest bond, or 0.65 for an atom of another element that has a nearer site. Since this crystal's frames are warm, the atom that started on a site also fills it from within a whole bond, if it's on no other site. The second is usually sought up to three times the first, or 153 eV. The first also counts switched bonds and swapped atoms. Either counts damage among any of the crystal's elements, and not only the struck one."}, "kicks_tried_in_r²SCAN": [{"kick_eV": 6.91, "outcome": "no damage: the crystal healed", "farthest_move_of_the_struck_atom_Å": 1.79, "most_kinetic_energy_of_another_atom_eV": 2.9, "fs": 232, "steps": 66, "drift_in_energy_as_percent_of_the_kick": 0.0}, {"kick_eV": 8.29, "outcome": "no damage: the crystal healed", "farthest_move_of_the_struck_atom_Å": 2.16, "most_kinetic_energy_of_another_atom_eV": 2.2, "fs": 259, "steps": 74, "drift_in_energy_as_percent_of_the_kick": 0.2}, {"kick_eV": 9.95, "outcome": "no damage: the crystal healed", "farthest_move_of_the_struck_atom_Å": 2.5, "most_kinetic_energy_of_another_atom_eV": 2.1, "fs": 289, "steps": 85, "drift_in_energy_as_percent_of_the_kick": 0.0}, {"kick_eV": 11.9, "outcome": "no damage: the crystal healed", "farthest_move_of_the_struck_atom_Å": 2.72, "most_kinetic_energy_of_another_atom_eV": 2.5, "fs": 409, "steps": 120, "drift_in_energy_as_percent_of_the_kick": -0.3}, {"kick_eV": 14.3, "outcome": "no damage: the crystal healed", "farthest_move_of_the_struck_atom_Å": 2.88, "most_kinetic_energy_of_another_atom_eV": 2.6, "fs": 342, "steps": 107, "drift_in_energy_as_percent_of_the_kick": -0.3}, {"kick_eV": 17.2, "outcome": "no damage: the crystal healed", "farthest_move_of_the_struck_atom_Å": 3.18, "most_kinetic_energy_of_another_atom_eV": 3.0, "fs": 378, "steps": 115, "drift_in_energy_as_percent_of_the_kick": -0.5}, {"kick_eV": 20.6, "outcome": "no damage: the crystal healed", "farthest_move_of_the_struck_atom_Å": 3.14, "most_kinetic_energy_of_another_atom_eV": 5.3, "fs": 311, "steps": 104, "drift_in_energy_as_percent_of_the_kick": -0.3}, {"kick_eV": 24.8, "outcome": "no damage: the crystal healed", "farthest_move_of_the_struck_atom_Å": 3.22, "most_kinetic_energy_of_another_atom_eV": 8.4, "fs": 321, "steps": 116, "drift_in_energy_as_percent_of_the_kick": -0.5}, {"kick_eV": 29.7, "outcome": "no damage: the crystal healed, after 3 Si atoms had changed places", "farthest_move_of_the_struck_atom_Å": 4.29, "most_kinetic_energy_of_another_atom_eV": 12.3, "fs": 1331, "steps": 321, "drift_in_energy_as_percent_of_the_kick": -0.7}, {"kick_eV": 32.6, "outcome": "no damage: the crystal healed, after 3 Si atoms had changed places", "farthest_move_of_the_struck_atom_Å": 4.49, "most_kinetic_energy_of_another_atom_eV": 14.7, "fs": 790, "steps": 220, "drift_in_energy_as_percent_of_the_kick": -0.7}, {"kick_eV": 35.7, "outcome": "damage (empty sites: 1 Si; atoms midway into an empty site, as part of a split vacancy: 1 Si; atoms between sites or sharing one: 1 Si)", "farthest_move_of_the_struck_atom_Å": 4.76, "most_kinetic_energy_of_another_atom_eV": 17.3, "fs": 1067, "steps": 278, "drift_in_energy_as_percent_of_the_kick": -0.5}], "course_of_the_weakest_damaging_kick_in_r²SCAN": {"kick_eV": 35.7, "columns": ["fs", "the struck atom's distance from its site, Å", "its kinetic energy, eV", "the cell's potential energy, eV"], "rows": [[3.62, 0.56, 33.68, 2.01], [5.11, 0.78, 31.93, 3.69], [7.42, 1.12, 29.11, 6.14], [11.48, 1.67, 26.94, 6.78], [16.51, 2.34, 24.43, 8.58], [24.59, 3.18, 6.74, 20.85], [36.32, 3.34, 0.35, 13.8], [54.57, 3.36, 0.04, 20.5]], "highest_potential_energy": {"eV": 25.71, "as_percent_of_the_kick": 72, "fs": 71.7, "the_struck_atom's_distance_from_its_site_Å": 3.38}, "most_kinetic_energy_of_another_atom": {"element": "Si", "eV": 17.3, "fs": 32.1}, "closest_approaches_Å": {"Si–Si": 1.51}, "error_of_the_PAW_files_for_two_free_atoms_that_close_as_percent_of_the_kick": {"Si–Si": -0.3}}, "what_it_leaves_in_r²SCAN": {"kick_eV": 35.7, "the_struck_atom_ends": "on another site of its own element, 4.5 Å from its start", "empty_sites": [{"element": "Si", "from_the_struck_atom's_site_Å": 0.0}], "atoms_out_of_place": 2, "those_atoms": [{"atom": "another Si (number 13)", "moved_Å": 2.72, "nearest_site": "Si", "from_that_site_Å": 2.27, "from_the_nearest_empty_site_or_its_periodic_image_Å": 7.09, "neighbours_Å": [["Si", 2.42], ["Si", 2.42], ["Si", 2.42], ["Si", 2.43], ["Si", 2.74], ["Si", 2.76]]}, {"atom": "another Si (number 51)", "moved_Å": 1.16, "nearest_site": "Si", "from_that_site_Å": 1.16, "from_the_nearest_empty_site_or_its_periodic_image_Å": 1.19, "neighbours_Å": [["Si", 2.62], ["Si", 2.63], ["Si", 2.65], ["Si", 2.66], ["Si", 2.67], ["Si", 2.74]], "note": "It's the middle of a split vacancy."}], "atoms_that_took_a_like_atom's_site": 1}, "energies_by_method": {"about": "Single points in VASP, without spin, on the r²SCAN structures from the kick of 35.7 eV, each less the perfect cell's energy in the same method. They show how far the methods agree on the energies behind the threshold, and aren't thresholds themselves.", "potential_energy_of_its_highest_frame": {"r²SCAN": {"eV": 25.71}, "PBEsol": {"eV": 22.58, "percent_over_r²SCAN": -12.2}, "RPBE": {"eV": 23.82, "percent_over_r²SCAN": -7.3}, "HSE06": {"eV": 26.33, "percent_over_r²SCAN": 2.4}, "with_other_settings": {"r²SCAN on four k-points": {"eV": 25.51, "percent_over_r²SCAN": -0.7}, "r²SCAN at 500 eV, with the PAW files Si_GW": {"eV": 25.61, "percent_over_r²SCAN": -0.4}}, "the_methods_agree_on_its_sign": true}}, "projectiles_from_r²SCAN's_threshold_for_any_damage": {"about": "The least energy with which each could hand a free atom of this element 34.2 eV, in one head-on collision. These aren't a real ion's thresholds: it loses energy on its way in and pushes on several atoms at once, but in a compound can hand on more by way of another element's atom.", "ions_eV": {"H": 256.0, "He": 78.3, "B": 42.6, "F": 35.5, "Ar": 35.3, "As": 43.1, "Xe": 58.9}, "electron_keV": 331.0}, "further_tests": ["When the r²SCAN trajectory of the kick of 35.7 eV was followed further, the crystal still had a vacancy after 3.3 ps."], "structures": {"about": "Lengths are in Å, positions are Cartesian, and atoms are counted from 0.", "primitive_cell": {"symbols": ["Si", "Si"], "cell": [[0.0, 2.72, 2.72], [2.72, 0.0, 2.72], [2.72, 2.72, 0.0]], "positions": [[4.0801, 4.0801, 4.0801], [0.0, 0.0, 0.0]]}, "struck_atom_of_the_primitive_cell": 0, "supercell_in_primitive_vectors": [[-5, 2, 2], [-2, 5, -1], [-1, -2, -2]], "struck_atom_of_the_supercell": {"number": 0, "starts_at": [12.24, -17.68, -4.08]}, "supercell_after_the_kick_of_35.7_eV": {"symbols": ["Si", "Si", "Si", "Si", "Si", "Si", "Si", "Si", "Si", "Si", "Si", "Si", "Si", "Si", "Si", "Si", "Si", "Si", "Si", "Si", "Si", "Si", "Si", "Si", "Si", "Si", "Si", "Si", "Si", "Si", "Si", "Si", "Si", "Si", "Si", "Si", "Si", "Si", "Si", "Si", "Si", "Si", "Si", "Si", "Si", "Si", "Si", "Si", "Si", "Si", "Si", "Si", "Si", "Si", "Si", "Si", "Si", "Si", "Si", "Si", "Si", "Si", "Si", "Si", "Si", "Si", "Si", "Si", "Si", "Si", "Si", "Si", "Si", "Si", "Si", "Si", "Si", "Si", "Si", "Si", "Si", "Si", "Si", "Si", "Si", "Si", "Si", "Si", "Si", "Si", "Si", "Si", "Si", "Si", "Si", "Si", "Si", "Si", "Si", "Si", "Si", "Si", "Si", "Si", "Si", "Si", "Si", "Si", "Si", "Si", "Si", "Si", "Si", "Si", "Si", "Si", "Si", "Si", "Si", "Si", "Si", "Si", "Si", "Si", "Si", "Si", "Si", "Si", "Si", "Si", "Si", "Si", "Si", "Si", "Si", "Si", "Si", "Si", "Si", "Si", "Si", "Si", "Si", "Si"], "cell": [[10.8802, -8.1601, -8.1601], [10.8802, -8.1601, 8.1601], [-10.8802, -8.1601, -8.1601]], "positions": [[8.27, -19.18, -5.48], [8.31, -21.83, -8.29], [17.67, -14.98, -1.4], [13.39, -19.06, -5.15], [6.79, -12.2, -9.54], [2.74, -16.34, -13.59], [9.49, -12.24, -6.79], [5.48, -16.34, -10.89], [9.46, -14.94, -4.08], [5.45, -19.06, -8.25], [12.21, -12.26, -4.03], [8.06, -16.22, -8.19], [12.31, -14.97, -1.37], [5.44, -19.14, -5.49], [14.96, -12.24, -1.39], [10.74, -16.56, -5.18], [17.68, -9.53, -1.34], [13.54, -13.65, -5.4], [17.71, -12.36, 1.25], [13.38, -16.54, -2.79], [20.36, -9.42, 1.32], [16.25, -13.67, -2.73], [4.01, -9.48, -9.54], [0.03, -13.66, -13.64], [6.78, -9.51, -6.82], [2.77, -13.63, -10.82], [9.55, -6.87, -6.83], [5.41, -10.83, -10.87], [6.78, -12.2, -4.05], [2.67, -16.29, -8.21], [9.51, -9.51, -4.02], [5.47, -13.57, -8.14], [12.33, -6.75, -4.02], [8.16, -10.87, -8.18], [9.52, -12.24, -1.34], [5.46, -16.33, -5.44], [12.22, -9.51, -1.43], [8.09, -13.57, -5.46], [15.04, -6.81, -1.32], [10.87, -10.89, -5.41], [12.2, -12.26, 1.33], [8.23, -16.28, -2.62], [14.91, -9.56, 1.28], [10.89, -13.61, -2.65], [17.69, -6.78, 1.36], [13.63, -10.88, -2.75], [17.66, -9.52, 4.06], [13.61, -13.6, -0.02], [1.36, -9.57, -6.8], [-2.68, -13.51, -10.93], [4.05, -6.84, -6.84], [0.63, -10.18, -11.56], [4.11, -9.51, -4.08], [0.04, -13.53, -8.29], [6.9, -6.81, -4.06], [2.69, -10.95, -8.17], [9.82, -3.92, -4.12], [5.42, -8.16, -8.19], [6.76, -9.49, -1.32], [2.8, -13.6, -5.41], [9.52, -6.76, -1.35], [5.45, -10.86, -5.42], [12.23, -3.95, -1.6], [8.25, -8.22, -5.48], [6.8, -12.21, 1.33], [2.72, -16.26, -2.72], [9.51, -9.51, 1.35], [5.41, -13.61, -2.72], [12.28, -6.75, 1.35], [8.12, -10.86, -2.66], [14.98, -4.07, 1.38], [10.84, -8.08, -2.71], [12.21, -9.49, 4.13], [8.15, -13.6, 0.0], [15.0, -6.81, 4.09], [10.89, -10.86, -0.02], [17.68, -6.84, 6.81], [13.48, -10.89, 2.72], [-1.38, -6.76, -6.8], [-5.44, -10.89, -10.85], [1.33, -6.83, -4.07], [-2.51, -10.83, -8.28], [4.02, -4.22, -4.13], [0.04, -8.12, -8.17], [1.44, -9.5, -1.36], [-2.72, -13.62, -5.45], [4.08, -6.78, -1.3], [-0.02, -10.89, -5.47], [6.89, -4.09, -1.39], [2.71, -8.18, -5.45], [9.78, -1.27, -1.57], [5.41, -5.56, -5.44], [3.99, -9.57, 1.51], [0.02, -13.57, -2.72], [6.76, -6.78, 1.39], [2.8, -10.89, -2.71], [9.53, -4.09, 1.3], [5.44, -8.13, -2.68], [6.8, -9.51, 4.08], [2.73, -13.5, 0.06], [9.52, -6.8, 4.09], [5.41, -10.84, 0.04], [12.28, -4.06, 4.06], [8.15, -8.11, 0.01], [12.29, -6.74, 6.82], [8.15, -10.89, 2.71], [14.96, -4.09, 6.85], [10.89, -8.13, 2.71], [-1.37, -4.07, -4.07], [-5.43, -8.15, -8.16], [-1.35, -6.79, -1.36], [-5.42, -10.9, -5.45], [1.36, -4.09, -1.3], [-2.72, -8.15, -5.46], [4.04, -1.34, -1.35], [-0.01, -5.44, -5.42], [1.27, -6.94, 1.53], [-2.77, -10.9, -2.7], [4.05, -4.11, 1.4], [-0.04, -8.18, -2.71], [6.82, -1.38, 1.34], [2.65, -5.51, -2.66], [3.92, -6.91, 4.15], [0.09, -10.82, -0.03], [6.77, -4.13, 4.08], [2.7, -8.11, 0.07], [9.46, -1.36, 4.08], [5.48, -5.38, -0.01], [9.6, -3.99, 6.79], [5.38, -8.17, 2.72], [12.21, -3.96, 9.57], [8.16, -8.17, 5.43], [-1.34, -1.37, -1.37], [-5.4, -5.41, -5.43], [1.39, -1.36, 1.4], [-2.72, -5.42, -2.71], [4.1, 1.39, 1.38], [0.0, -2.75, -2.7], [4.11, -1.36, 4.05], [-0.02, -5.48, 0.1], [6.83, 1.37, 4.08], [2.73, -2.72, 0.04], [4.1, 4.13, 4.06], [0.07, -0.02, -0.02]]}}, "run_times": ["r²SCAN relaxation of the crystal's own cell in VASP (2 atoms): 25 s on 16 vCPUs (AMD EPYC).", "r²SCAN relaxation in VASP (144 atoms): 186 s on 32 vCPUs (AMD EPYC).", "a leg of a r²SCAN trajectory in VASP, 17 runs (144 atoms): 521 to 3,653 s each on 32 vCPUs (AMD EPYC, Intel Xeon).", "single points in VASP (r²SCAN, PBEsol, RPBE), 2 runs (144 atoms): 143 to 159 s each on 32 vCPUs (AMD EPYC, Intel Xeon).", "single point in VASP (r²SCAN), 4 runs (144 atoms): 182 to 283 s each on 32 vCPUs (AMD EPYC, Intel Xeon).", "single points in VASP (r²SCAN, HSE06), 2 runs (144 atoms): 1,165 to 1,596 s each on 32 vCPUs (AMD EPYC).", "r²SCAN single point in VASP, with Bader's charges by critic2 (144 atoms): 74 s on 32 vCPUs (AMD EPYC)."]}